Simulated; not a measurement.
{"formula": "Sc2RhGa8", "space_group": "P4/mmm", "property": "Bader charges", "method": {"name": "r²SCAN, with Bader's analysis of the density", "program": "our DFT code", "known_error": "In our tests on over 100 crystals, our DFT code's and VASP's mean charges of an element differed by 0.01 e in the median, and by about 0.3 e at most, in perchlorates, where our DFT code's match a calculation with all the electrons."}, "notes": ["Sites are numbered by element in the order of the structure's list, and are given only where an element's atoms differ by 0.05 e or more.", "A Bader charge is not an oxidation state: in a salt it's usually smaller, and in an alloy it also counts how the atoms share the space.", "Our own script averages the atoms' charges, and gives any maximum of the density on a bond between two like atoms of a non-metal or metalloid to those atoms.", "Electrons between the atoms, as in an electride, count as an atom's unless the density has a maximum there."], "structure": {"cell": {"a": 4.145, "c": 10.768}, "sites": [["Sc", "2g", 0, 0, 0.3133], ["Rh", "1a", 0, 0, 0], ["Ga", "2e", 0, 0.5, 0.5], ["Ga", "2h", 0.5, 0.5, 0.3076], ["Ga", "4i", 0, 0.5, 0.1295]], "relaxed_in": "r²SCAN", "starting_structure": "a calculated one from the Alexandria database"}, "values": {"mean_charges_e": {"Sc": 1.42, "Rh": -1.07, "Ga": -0.22}, "charges_of_unlike_sites_e": {"Ga1": -0.49, "Ga2": -0.49, "Ga3": 0.05}, "mean_basin_volumes_Å3": {"Sc": 11.3, "Rh": 19.1, "Ga": 17.9}}, "ground_state": {"method": "r²SCAN", "program": "our DFT code", "energy_above_hull_meV_per_atom": 0, "magnetic_order": "none"}, "run_times": {"this_property": ["Our DFT code, r²SCAN single point with Bader charges (11 atoms, 486 k-points): 35 s on 4 vCPUs (AMD EPYC)."]}}